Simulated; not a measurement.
{"what": "The least recoil energy that knocks N off a surface, as in sputtering and in the ion step of plasma atomic layer etching", "surface": "bare Cu(110), then modified (added N: 2 in the cell, or 2.8 per nm²)", "kick": "It's given to the N atom, along the outward normal.", "series": "Other records change the material, its ending, the modifier, its coverage, the kicked atoms or the angle.", "method": "Born–Oppenheimer molecular dynamics in plane-wave PAW DFT, with r²SCAN in VASP, a cutoff of 400 eV and no dipole correction. It has a shifted 2×2 mesh, Gaussian smearing of 0.2 eV, whose free energy it follows, and the PAW files Cu and N.", "search": "The kicked atoms are given one common velocity, and the rest start still, at 0 K. Velocity Verlet moves them on VASP's forces, with no thermostat and a time step that keeps each move under about 0.1 Å. As bonds stretch, the electrons are solved again from spin-polarised starts, and a lower state is taken. A trial near the threshold then goes back to about where that state became the lower. The energy that it still gains is added to the outward motion of the kicked atoms and their ligands. A trial ends once the leading atom has turned back, or has come clear, with whatever it carries, by 2.5 Å more than the covalent radii's sum and at least 4 Å, or by 0.8 Å less once it's over the whole slab and pulled by under 0.2 eV/Å. One that does neither in 1.6 ps or 700 steps, or that nears the slab's next image, counts as not leaving. One that is clear counts as leaving if it has energy to spare. That is its kinetic energy along the normal, less the binding that remains and the numerical drift of the total energy, of which a hot molecule, or one with atoms that weren't kicked, is charged only its rise's share. The binding comes from the slab and the fragment calculated apart, each neutral and as it stands. Kicks are tried until one that takes it off and one that doesn't lie within 6%. That assumes that a stronger kick never does less, which can fail where the atom runs into others or can take them with it. Where that seemed likely, a weaker kick was tried too.", "limits": "This is one site and one direction, and counts only the first flight. What leaves is taken to be neutral, and the electrons stay in their lowest state that was found. Their total spin is free to change, which a real flight may be too quick for, and would then cost more. There are no vibrations, which would spread the threshold, and no spin–orbit coupling, which would lower it for a heavy open-shell atom. It isn't the ion energy at which sputtering begins, since an ion passes on only part of its energy, and that has to be turned outwards.", "check_against_measurements": "Three thresholds in r²SCAN were checked against electron-beam damage. A threshold's largest part is the energy to free an atom, which was checked by 24 elements' cohesive energies, without zero-point or spin–orbit terms. In r²SCAN those are a mean of 0.36 eV (6%) off, and the differences between elements 0.51 eV (25%), of which 94% have the right sign. The three thresholds meet the marks that were set beforehand, but those differences miss theirs, of 20%, so a comparison between elemental solids is rough. Its bonds to other elements weren't checked.", "slab": "Cu₆₄N₂, over 72 Å². The slab was cut from the bulk crystal, with 8 atomic layers. The lowest 3 are held at the bulk's places. The modified layer is the lowest, in r²SCAN+rVV10 in our DFT code, of those that learned potentials proposed after 5,070 trial structures. A plasma leaves a layer that is less ordered, and often thicker. Its lattice is r²SCAN+rVV10's, from our DFT code. Its free atoms were relaxed in r²SCAN in VASP, to a largest force of 0.04 eV/Å.", "threshold_in_r²SCAN": {"eV": 5.11, "between_eV": [4.973, 5.247], "found": "as the middle of those two kicks, to within 2.7%", "the_N_leaves_just_above_it_as": "N", "ratio_to_the_frozen_removal_energy": 1.09}, "the_kicked_atoms": {"about": "In r²SCAN, before the kick. Bonds are judged by distance, up to 1.25 times the covalent radii's sum, but none is counted between a compound's cations, and only one for an H on a non-metal. Bader's charges scatter by about 0.1 e between like atoms.", "kicked_mass_Da": 14.0, "depth_of_the_N_under_the_highest_atom_Å": 0.02, "bonds_to_the_rest_Å": {"N–Cu": [1.78, 1.78, 1.94, 1.94]}, "Bader_charges_e": {"the_kicked_N": -1.07, "mean_of_the_atoms_that_hold_it": {"Cu": 0.36}}}, "frozen_removal_energy": {"about": "The energy to take the kicked atoms far away with every atom frozen, theirs and the slab's, as single points on the r²SCAN structure. The slab and the free atoms are each neutral, and each the lowest that a few starting spins led to. The other methods start from r²SCAN's electronic states, and only rVV10 has long-range dispersion. Nothing relaxes, so it's more than a desorption energy.", "eV": {"r²SCAN": 4.71, "r²SCAN+rVV10": 4.84, "PBEsol": 5.5, "RPBE": 4.2}, "the_methods": "agree that it costs energy", "spread_eV": 1.3, "spread_%_of_r²SCAN's": 27.6, "moments_in_r²SCAN_μB": {"free N": 3, "the slab that is left": 0.0}}, "trials_in_r²SCAN": [{"kick_eV": 4.973, "outcome": "the N turned back", "after_fs": 110, "steps_calculated": 55, "highest_rise_Å": 2.62, "gained_by_changes_of_spin_state_eV": 0.01, "drift_of_the_total_energy_%_of_the_kick": -0.2}, {"kick_eV": 5.247, "outcome": "N leaves", "after_fs": 121, "steps_calculated": 54, "highest_rise_Å": 3.66, "kinetic_energy_along_the_normal_eV": 0.11, "binding_that_remains_eV": 0.06, "spare_eV": 0.06, "gained_by_changes_of_spin_state_eV": 0.01, "drift_of_the_total_energy_%_of_the_kick": -0.2}, {"kick_eV": 6.893, "outcome": "N leaves", "after_fs": 54, "steps_calculated": 46, "highest_rise_Å": 3.57, "kinetic_energy_along_the_normal_eV": 2.01, "binding_that_remains_eV": 0.06, "spare_eV": 1.94, "gained_by_changes_of_spin_state_eV": 0.01, "drift_of_the_total_energy_%_of_the_kick": 0.1}], "the_slowest_flight_that_left": {"about": "In r²SCAN, after the kick of 5.247 eV. The rise, the kinetic energy and the pull are along the normal, for the centre of mass of the kicked atoms with any ligands that hung on them, less any that have broken away. Their moment is that within the PAW spheres, which hold only part of it.", "columns": ["fs", "rise_Å", "kinetic_energy_eV", "the_cell's_potential_energy_eV", "pull_back_eV_per_Å", "moment_μB"], "rows": [[6.47, 0.54, 4.59, 0.65, 2.17, 0.0], [13.75, 1.07, 3.17, 1.99, 3.08, 0.65], [21.32, 1.51, 1.78, 3.22, 3.1, 0.96], [34.54, 2.03, 0.78, 4.04, 0.97, 1.62], [51.32, 2.5, 0.43, 4.44, 0.56, 1.77], [76.58, 3.02, 0.22, 4.87, 0.28, 1.86], [110.26, 3.52, 0.12, 4.95, 0.14, 1.9]], "hardest_pull_eV_per_Å": 3.24, "at_a_rise_of_Å": 1.33, "as_N_comes_clear": {"angle_from_the_normal_deg": 0, "kinetic_energy_of_its_sideways_motion_eV": 0.0, "kinetic_energy_of_the_slab_eV": 0.25, "largest_move_of_an_atom_of_the_slab_Å": 0.36}}, "least_energy_of_a_particle_that_could_give_the_kick": {"about": "By the kinematics of one elastic head-on collision, from the r²SCAN threshold. They hold only for one direct hit from behind the atom, as by an electron that has crossed a thin foil, and aren't thresholds for a plasma's ions.", "an_ion_eV": {"He": 7.39, "Ne": 5.28, "Ar": 6.65, "Kr": 10.4, "Xe": 14.7}, "an_electron_keV": 31.6}, "tests_of_the_method": {"The frozen removal energy in r²SCAN on a Γ-centred 3×5 mesh": {"eV": 4.71, "difference_eV": 0.0, "difference_%": 0.0}}, "structure": {"about": "In Å, with atoms counted from 0.", "cell": [[10.07, 0.0, 0.0], [0.0, 7.121, 0.0], [0.0, 0.0, 23.1]], "symbols": ["Cu", "Cu", "Cu", "Cu", "Cu", "Cu", "Cu", "Cu", "Cu", "Cu", "Cu", "Cu", "Cu", "Cu", "Cu", "Cu", "Cu", "Cu", "Cu", "Cu", "Cu", "Cu", "Cu", "Cu", "Cu", "Cu", "Cu", "Cu", "Cu", "Cu", "Cu", "Cu", "Cu", "Cu", "Cu", "Cu", "Cu", "Cu", "Cu", "Cu", "Cu", "Cu", "Cu", "Cu", "Cu", "Cu", "Cu", "Cu", "Cu", "Cu", "Cu", "Cu", "Cu", "Cu", "Cu", "Cu", "Cu", "Cu", "Cu", "Cu", "Cu", "Cu", "Cu", "Cu", "N", "N"], "positions": [[1.259, 1.78, 2.0], [1.259, 5.34, 2.0], [3.776, 1.78, 2.0], [3.776, 5.34, 2.0], [6.294, 1.78, 2.0], [6.294, 5.34, 2.0], [8.811, 1.78, 2.0], [8.811, 5.34, 2.0], [2.518, 3.56, 3.259], [2.518, 0.0, 3.259], [5.035, 3.56, 3.259], [5.035, 0.0, 3.259], [7.552, 3.56, 3.259], [7.552, 0.0, 3.259], [0.0, 3.56, 3.259], [0.0, 0.0, 3.259], [3.776, 5.34, 4.518], [3.776, 1.78, 4.518], [6.294, 5.34, 4.518], [6.294, 1.78, 4.518], [8.811, 5.34, 4.518], [8.811, 1.78, 4.518], [1.259, 5.34, 4.518], [1.259, 1.78, 4.518], [5.035, 0.0, 5.776], [5.035, 3.56, 5.776], [7.558, 0.0, 5.793], [7.558, 3.56, 5.793], [0.0, 0.0, 5.811], [0.0, 3.56, 5.811], [2.512, 0.0, 5.793], [2.512, 3.56, 5.793], [6.296, 1.78, 7.057], [6.296, 5.34, 7.057], [8.81, 1.78, 7.111], [8.81, 5.34, 7.111], [1.259, 1.78, 7.111], [1.259, 5.34, 7.111], [3.774, 1.78, 7.056], [3.774, 5.34, 7.056], [7.545, 3.56, 8.328], [7.545, 0.0, 8.328], [0.0, 3.56, 8.369], [0.0, 0.0, 8.369], [2.525, 3.56, 8.325], [2.525, 0.0, 8.325], [5.035, 3.56, 8.301], [5.035, 0.0, 8.301], [8.785, 5.34, 9.707], [8.785, 1.78, 9.706], [1.286, 5.34, 9.705], [1.286, 1.78, 9.705], [3.782, 5.34, 9.614], [3.782, 1.78, 9.614], [6.289, 5.34, 9.615], [6.289, 1.78, 9.615], [0.001, 0.0, 11.181], [0.001, 3.561, 11.181], [2.6, 0.0, 10.814], [2.6, 3.56, 10.814], [5.035, 0.0, 10.777], [5.035, 3.56, 10.777], [7.471, 0.0, 10.817], [7.471, 3.56, 10.817], [10.072, 5.342, 11.162], [0.003, 1.782, 11.162]], "held_atoms": [0, 1, 2, 3, 4, 5, 6, 7, 8, 9, 10, 11, 12, 13, 14, 15, 16, 17, 18, 19, 20, 21, 22, 23], "kicked_atoms": [64], "direction_of_the_kick": [0, 0, 1], "moves_of_over_0.2_Å_by_the_end_of_the_trial_at_5.247_eV": {"Cu 56": [0.0, -0.32, 0.17], "Cu 57": [0.0, 0.32, 0.17], "N 64": [-0.01, -0.01, 3.66]}}, "run_times": ["r²SCAN relaxation in VASP (66 atoms): 2,029 s on 32 vCPUs (Intel Xeon).", "single point in VASP (r²SCAN), 6 runs (65 to 66 atoms): 425 to 1,358 s each on 32 vCPUs (AMD EPYC, Intel Xeon).", "single points of a free atom or molecule in VASP, in several spin states (r²SCAN) (1 atoms): 18 s on 16 vCPUs (AMD EPYC).", "a leg of a r²SCAN trajectory in VASP, 10 runs (66 atoms): 2,290 to 5,829 s each on 32 vCPUs (AMD EPYC, Intel Xeon).", "single points in VASP (r²SCAN, r²SCAN+rVV10, PBEsol, RPBE), 2 runs (65 to 66 atoms): 471 to 511 s each on 32 vCPUs (Intel Xeon).", "single points of a free atom or molecule in VASP, in several spin states (r²SCAN, r²SCAN+rVV10, PBEsol, RPBE) (1 atoms): 28 s on 16 vCPUs (AMD EPYC).", "r²SCAN single point in VASP, with Bader's charges by critic2 (66 atoms): 228 s on 32 vCPUs (AMD EPYC)."]}